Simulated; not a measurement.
{"formula": "YNiSn4", "space_group": "Cmmm", "property": "orbital make-up of the electronic states", "method": {"name": "r²SCAN, with Löwdin's projections of the states", "program": "our DFT code", "known_error": "In our tests on 61 crystals, our DFT code and VASP agreed within 0.05 eV on a centre and 1 point on a share nine times in ten, but another choice of orbitals often changes a share by 10 to 60% of itself, and typically moves a centre by 0.1 eV, or by 0.3 for an early metal's d and 0.7 for a metal's p."}, "notes": ["Our DFT code projects the states on free atoms' orbitals, made orthogonal by Löwdin's method, and our own script averages over energy, so counts and shares are approximate.", "A shell's centre is the mean energy of the middle 80% of its filled states, over all its element's atoms, and its marks are the means around their 10% and 90% points. Its count includes its share of the bonds, so a formally empty shell has one too.", "Energies are from the Fermi level, and states are counted down to −12 eV, or −17 for Y 4d, Sn 5s and Sn 5p. A shell may have gaps between its marks, so its centre is a mean and needn't be a level. Weight in a distant band can pull a mark far out, and the centre too.", "Densities of states are of both spins, and are converged to about 5%, except beside narrow peaks and in dips. Those at the Fermi level are averaged over about 0.1 eV, so beside a steep edge they take in its tail.", "The rest of the states lies in shells that aren't named, such as most elements' outer s, or in no orbital, as between the atoms. Most metals' empty p shells aren't projected on, so their neighbours' counts and shares take in part of that weight.", "The d shell of Y is wide enough to take in part of the neighbours' states, so its weight in the filled states and at the Fermi level can be too high.", "These states are calculated without spin–orbit coupling, which would split Sn 5p.", "The remaining notes are on the crystal's structure and ground state.", "r²SCAN puts grey tin, the reference for Sn, about 0.1 eV per atom too far below white tin, the metal (against the real difference in Mehl et al., arXiv:2010.07168). So a metal's formation energy can be about 0.1 eV too high for each Sn atom, as our fit to measured intermetallics also finds, with a wide scatter. That changes its energy above the hull only where elemental Sn is a competing phase."], "structure": {"cell": {"a": 4.373, "b": 28.833, "c": 4.426}, "sites": [["Y", "4i", 0, 0.3093, 0], ["Ni", "4j", 0, 0.0511, 0.5], ["Sn", "2a", 0, 0, 0], ["Sn", "2c", 0.5, 0, 0.5], ["Sn", "4i", 0, 0.1067, 0], ["Sn", "4j", 0, 0.2157, 0.5], ["Sn", "4j", 0, 0.3928, 0.5]], "relaxed_in": "r²SCAN", "starting_structure": "a calculated one from the Alexandria database"}, "values": {"filled_shells": {"Y 4d": {"electrons_per_atom": 2.2, "centre_eV": -2.34, "lower_mark_eV": -7.1, "upper_mark_eV": -0.5}, "Ni 3d": {"electrons_per_atom": 9.0, "centre_eV": -2.31, "lower_mark_eV": -3.7, "upper_mark_eV": -1.3}, "Sn 5s": {"electrons_per_atom": 1.4, "centre_eV": -7.63, "lower_mark_eV": -10.3, "upper_mark_eV": -3.0}, "Sn 5p": {"electrons_per_atom": 2.7, "centre_eV": -3.42, "lower_mark_eV": -8.0, "upper_mark_eV": -1.0}}, "states_at_the_fermi_level_per_eV_per_atom": 0.37, "mean_states_per_eV_per_atom_in_ranges_from_the_fermi_level": {"−1.5 to 0 eV": 0.49, "−0.3 to 0 eV": 0.31, "0 to 0.3 eV": 0.41, "0 to 1.5 eV": 0.45}, "shares_at_the_fermi_level_percent": {"Sn 5p": 48, "Y 4d": 21, "Ni 3d": 18, "Sn 5s": 9, "the rest": 4}, "states_at_the_fermi_level_per_eV_per_atom_of_its_element": {"Y 4d": 0.45, "Ni 3d": 0.4, "Sn 5s": 0.048, "Sn 5p": 0.27}}, "ground_state": {"method": "r²SCAN", "program": "our DFT code", "energy_above_hull_meV_per_atom": 55, "magnetic_order": "none"}, "notes_on_the_results": {"notes": ["Within 1.5 eV of the Fermi level the density of states, per eV and atom and averaged over about 0.1 eV, is highest (0.79) at the lower end of that range. Within 1.5 eV of the Fermi level it is lowest (0.31) at −0.20 eV."]}, "run_times": {"this_property": ["Our DFT code, r²SCAN single point with density of states (12 atoms, 8×8×8 k-mesh, 15×15×15 k-mesh for the density of states): 60 s on 16 vCPUs (AMD EPYC)."]}}